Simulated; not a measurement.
{"property": "how strain changes a hop's barrier", "host": "bixbyite In2O3", "formula": "In2O3", "defect": "an interstitial Ge", "symbol": "Ge_i", "method": "Plane-wave PAW DFT, in a supercell of 160 sites with one k-point away from Γ, Gaussian smearing of 0.01 eV and no symmetry, at 0 K and without vibrations, dispersion or spin–orbit coupling. The starts are the lowest form and the highest saddle of the lowest path for long-range travel that a search with elastic bands had found in r²SCAN, without strain and with an older build. r²SCAN relaxed the atoms to 0.005 eV/Å without strain, and to 0.01 at each strain of the series. The saddle, to twice those forces, came from a minimum-mode search that tested its curvature and order once but not its ends, and was mostly followed by relaxations across that mode and our own Newton steps along it. HSE06 and PBEsol each moved the atoms again, without strain. Each method has its own lattice and elastic constants, and its cutoff's middle is 570 eV in r²SCAN, 510 eV in HSE06 and 510 eV in PBEsol. Each relaxed cell was searched for lower electronic states. A strained one starts from the unstrained structure and magnetic order, so another form may come lower under strain. Dipoles come from the stress less the perfect supercell's, averaged over the defect's own symmetry. Charged formation energies have Kumagai and Oba's correction, with r²SCAN's static permittivity and its slope in the strain. Their dipoles take the band edge's own slope, in place of the program's estimated offset. A barrier is a plain difference of energies.", "known_error": "This kind missed its check against measurements. The main methods missed five measured migration volumes, all small, by 93% of their mean size on average. Only one was in a host with a gap, germanium, where r²SCAN has the right sign but over twice the size. No saddle's anisotropy was checked. A migration volume can depend on the supercell's size, mostly in oxides and Ge. In r²SCAN a larger supercell changed 13 of 77 migration volumes by over 10% and 0.5 Å³, with a median of 19% among those. Ten of them were among the 32 in oxides, and two among the five in Ge.", "definitions": "Strain and stress are positive in tension. The conventional cell's a lies along x and its b in the plane of x and y, and tensors are listed as xx, yy, zz, yz, xz and xy. The elastic dipole is minus the formation energy's slope in the strain, with the atoms' chemical potentials fixed. The relaxation volume is that energy's slope in the pressure, where 1 Å³ is 6.24 meV/GPa. It's the crystal's change of volume at a fixed number of sites. An atom's listed neighbours are only its nearest, and may leave out bonds that are over about a tenth longer. A charged defect's values depend on where its electrons go, and have the Fermi level tied to the valence band's top unless they name the conduction band. Where a strain splits either edge, dipoles and slopes take its mean. The barrier is the saddle's energy over the lowest form's, which needn't lie beside it, and leaves out the defect's formation. The migration dipole is the saddle's less the mean over the lowest form's orientations, and a positive migration volume means that pressure raises the barrier. Under biaxial strain the crystal is a film on the named plane with a free face, and under uniaxial stress a bar along the named direction with free sides, both by linear elasticity. Slopes are for the printed orientation under each equivalent plane or direction. The series takes at each sign the one that lowers the energy most, as if the defect could turn, and does so for the form and the saddle separately, so it gives the easiest copy of this hop, which needn't be enough for long-range travel. The barrier's slopes hold only while a strain splits the lowest form's orientations by less than kT.", "notes": ["Another saddle on the path lay within 0.15 eV of this one, and could become the highest under strain.", "Another form lay within 0.15 eV of the lowest, and could fall below it under strain.", "This charge needn't be the stable one at a given Fermi level.", "At a biaxial strain of -2% in r²SCAN, the lowest form may have changed its form, as an atom moved 0.49 Å.", "At a biaxial strain of +2% in r²SCAN, the lowest form may have changed its form, as an atom moved 0.50 Å."], "host_crystal": {"space_group": "Ia-3", "a_b_c_Å": {"r²SCAN": [10.157, 10.157, 10.157], "HSE06": [10.139, 10.139, 10.139], "PBEsol": [10.161, 10.161, 10.161]}, "volume_per_atom_Å3": {"r²SCAN": 13.1, "HSE06": 13.03, "PBEsol": 13.11}, "bulk_modulus_GPa": {"r²SCAN": 169, "HSE06": 171, "PBEsol": 159}, "elastic_constants_in_r²SCAN_GPa": {"C11": 254, "C12": 127, "C44": 65}, "band_gap_eV": {"r²SCAN": 1.67, "HSE06": 2.64, "PBEsol": 1.04}, "gap_under_pressure_meV_per_GPa": {"r²SCAN": 33.7, "HSE06": 37.1, "PBEsol": 33.1}}, "lowest_form": {"charge": 2, "net_spin_μB": 0, "structure_in_r²SCAN": {"point_group_within_0.1_Å": "3", "in_words": "One Ge lies between the sites, with 3 O at 1.88 to 1.89 Å and 4 In at 2.71 Å. One In has 3 O at 2.05 Å, 1 O at 2.46 Å and 1 Ge at 2.71 Å, and lies 0.89 Å from a site of In, which in the perfect crystal has 6 neighbours at a mean 2.18 Å.", "nearest_atoms_Å": ["In -0.78 -0.78 0.78", "Ge 0.78 0.78 -0.78", "O -1.09 0.92 -0.97", "O 0.93 0.97 1.09", "O 0.98 -1.09 -0.93", "O -1.72 -1.82 -0.72", "O 0.72 -1.73 1.81", "O -1.81 0.72 1.73", "In 2.36 -0.27 -2.73", "In -0.26 2.72 -2.36", "In 2.73 2.36 0.27"]}, "Bader_charges_and_volumes_in_r²SCAN": "Ge +1.37 e and 11.4 Å³; In +1.87 e and 12.6 Å³; the perfect host's In +1.96 e and 12.3 Å³; the perfect host's O -1.30 e and 13.6 Å³", "elastic_dipole_eV": {"r²SCAN": [17.8, 17.8, 17.8, -3.6, -3.6, 3.6], "HSE06": [18.0, 18.0, 18.0, -3.9, -3.9, 3.9], "PBEsol": [17.2, 17.2, 17.2, -3.0, -3.0, 3.0]}, "relaxation_volume_Å3": {"r²SCAN": 16.9, "HSE06": 16.8, "PBEsol": 17.3}, "relaxation_volume_with_the_Fermi_level_at_the_conduction_band_Å3": {"r²SCAN": 27.7, "HSE06": 28.7, "PBEsol": 27.9}}, "saddle": {"charge": 2, "net_spin_μB": 0, "structure_in_r²SCAN": {"point_group_within_0.1_Å": "1", "in_words": "One Ge lies between the sites, with 2 O at 1.78 Å. One O has 1 Ge at 1.78 Å and 3 In at 2.25 to 2.26 Å, and lies 0.61 Å from a site of O, which in the perfect crystal has 4 neighbours at a mean 2.19 Å. The host's other largest moves are In by 0.59 Å, In by 0.45 Å, O by 0.35 Å and In by 0.34 Å.", "nearest_atoms_Å": ["O 0.02 -0.42 0.78", "Ge -0.02 0.42 -0.78", "O -1.54 -0.28 -1.39", "In -0.47 1.30 2.13", "In -0.61 -2.19 -0.45", "In 1.70 -1.31 2.00", "In 2.36 1.54 -0.36", "In -0.47 1.49 -3.35"]}, "Bader_charges_and_volumes_in_r²SCAN": "Ge +1.25 e and 13.6 Å³; O -1.29 e and 12.3 Å³", "elastic_dipole_eV": {"r²SCAN": [19.4, 25.8, 19.5, -5.1, -2.2, 5.8], "HSE06": [18.9, 25.7, 20.3, -4.8, -2.2, 5.9], "PBEsol": [18.6, 24.3, 18.5, -4.7, -1.3, 5.3]}, "relaxation_volume_Å3": {"r²SCAN": 20.5, "HSE06": 20.3, "PBEsol": 20.6}, "relaxation_volume_with_the_Fermi_level_at_the_conduction_band_Å3": {"r²SCAN": 31.3, "HSE06": 32.1, "PBEsol": 31.2}}, "hop": {"largest_moves_between_its_ends": "Ge by (1.1, -0.4, -1.2) Å and O by (0.6, 0.6, -0.7) Å", "barrier_eV": {"r²SCAN": 0.95, "HSE06": 0.93, "PBEsol": 1.02}, "migration_dipole_eV": {"r²SCAN": [1.5, 8.0, 1.7, -5.1, -2.2, 5.8], "HSE06": [0.9, 7.7, 2.3, -4.8, -2.2, 5.9], "PBEsol": [1.4, 7.1, 1.3, -4.7, -1.3, 5.3]}, "migration_volume_Å3": {"r²SCAN": 3.6, "HSE06": 3.4, "PBEsol": 3.3}, "slopes_of_the_barrier": {"meV_per_%_of_biaxial_strain": {"(0 0 1)": {"r²SCAN": -78, "HSE06": -64, "PBEsol": -72}, "(0 1 0)": {"r²SCAN": 47, "HSE06": 43, "PBEsol": 44}, "(1 0 0)": {"r²SCAN": -82, "HSE06": -91, "PBEsol": -70}}, "meV_per_%_of_strain_under_uniaxial_stress": {"[1 1 0]": {"r²SCAN": -103, "HSE06": -100, "PBEsol": -94}, "[1 -1 0]": {"r²SCAN": 49, "HSE06": 56, "PBEsol": 46}, "[1 0 -1]": {"r²SCAN": -13, "HSE06": -15, "PBEsol": -3}, "[1 0 1]": {"r²SCAN": 46, "HSE06": 44, "PBEsol": 32}, "[0 1 -1]": {"r²SCAN": -96, "HSE06": -94, "PBEsol": -86}, "[0 1 1]": {"r²SCAN": 40, "HSE06": 32, "PBEsol": 39}}}, "classical_rates_with_an_assumed_prefactor_of_1e13_per_s": {"at_400_°C": {"log10_of_hops_per_s": {"r²SCAN": 5.9, "HSE06": 6.0, "PBEsol": 5.4}, "factor_at_1_GPa_of_pressure": {"r²SCAN": 0.68, "HSE06": 0.69, "PBEsol": 0.7}, "range_of_the_methods_in_decades": 0.7}}}, "agreement_of_the_methods": "Each of the defect's volumes and slopes has 3 methods. Of the 14 that aren't close to zero, they agree on every sign, and their range is a median 10% of the largest size.", "series_in_r²SCAN": {"hydrostatic_pressure": {"volume_change_%": [-1.5, 0.0, 1.5], "pressure_GPa": [2.63, 0.0, -2.44], "lowest_form": {"mean_distance_from_Ge_to_its_3_nearest_O_Å": [1.881, 1.884, 1.885]}, "saddle": {"mean_distance_from_Ge_to_its_2_nearest_O_Å": [1.777, 1.779, 1.781]}, "barrier_eV": [1.014, 0.954, 0.901]}, "biaxial_strain_on_(0 0 1)_unless_another_is_named": {"strain_%": [-2.0, -1.0, 0.0, 1.0, 2.0], "stress_GPa": [-5.35, -2.6, 0.0, 2.47, 4.81], "volume_change_per_unit_strain": 1.0, "lowest_form": {"mean_distance_from_Ge_to_its_3_nearest_O_Å": [1.861, 1.881, 1.884, 1.884, 1.867]}, "saddle": {"plane": ["(0 1 0)", "(0 1 0)", null, "(1 0 0)", "(1 0 0)"], "mean_distance_from_Ge_to_its_2_nearest_O_Å": [1.774, 1.776, 1.779, 1.779, 1.779]}, "barrier_eV": [0.889, 0.911, 0.954, 0.87, 0.84]}, "uniaxial_stress_along_[1 1 0]_unless_another_is_named": {"strain_%": [-1.0, 0.0, 1.0], "stress_GPa": [-1.76, 0.0, 1.7], "volume_change_per_unit_strain": 0.34, "lowest_form": {"direction": ["[1 -1 0]", null, "[1 1 0]"], "mean_distance_from_Ge_to_its_3_nearest_O_Å": [1.879, 1.884, 1.881]}, "saddle": {"direction": ["[1 -1 0]", null, "[1 1 0]"], "mean_distance_from_Ge_to_its_2_nearest_O_Å": [1.78, 1.779, 1.781]}, "barrier_eV": [0.964, 0.954, 0.896]}}, "run_times": ["r²SCAN relaxation and search for lower states of the perfect supercell, in the DFT code (160 atoms): 91 s on 16 vCPUs (AMD EPYC).", "r²SCAN relaxation and search for lower states, in the DFT code (161 atoms): 104 s on 16 vCPUs (AMD EPYC).", "r²SCAN relaxations and searches for lower states under strain of the perfect supercell, in the DFT code, 6 runs (160 atoms): 141 to 301 s each on 16 vCPUs (AMD EPYC).", "r²SCAN relaxations and searches for lower states under strain, in the DFT code (161 atoms): 740 s on 16 vCPUs (AMD EPYC).", "r²SCAN saddle search and search for lower states, in the DFT code (161 atoms): 528 s on 16 vCPUs (AMD EPYC 9R45).", "r²SCAN saddle searches and searches for lower states under strain, in the DFT code (161 atoms): 1,281 s on 16 vCPUs (Intel Xeon).", "HSE06 relaxation and search for lower states of the perfect supercell, in the DFT code (160 atoms): 33 s on one H200.", "HSE06 relaxation and search for lower states, in the DFT code (161 atoms): 1,865 s on 16 vCPUs (AMD EPYC 9755).", "HSE06 saddle search and search for lower states, in the DFT code (161 atoms): 3,358 s on 16 vCPUs (AMD EPYC 9755).", "PBEsol relaxation and search for lower states of the perfect supercell, in the DFT code (160 atoms): 94 s on 8 vCPUs (AMD EPYC).", "PBEsol relaxation and search for lower states, in the DFT code (161 atoms): 279 s on 8 vCPUs (AMD EPYC 9755).", "PBEsol saddle search and search for lower states, in the DFT code (161 atoms): 327 s on 8 vCPUs (Intel Xeon)."]}